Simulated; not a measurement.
{"formula": "Na2Ta2(P2O7)3", "space_group": "P6_3/m", "property": "electric field gradients and quadrupole couplings", "method": {"name": "r²SCAN", "program": "dft", "known_error": "In our tests on 74 crystals, 83 quadrupole couplings of various elements lay typically 10% from the measured ones, and within 25% four times in five, though small ones can be far off."}, "notes": ["The gradients are for atoms at rest. Vzz is the tensor's principal value of largest size. A coupling is the size of eQVzz/h, for the isotope's tabulated quadrupole moment Q (Stone, IAEA, INDC(NDS)-0833, 2021). A site's number counts its element's sites in the structure's order.", "Spin–orbit coupling is left out, which can move the gradients at and beside Ta. In our tests it moved some heavy elements' by next to nothing, and Bi's in Bi₂Se₃ by over half.", "The remaining notes are on the crystal's structure and ground state.", "In a wide-gap oxide of Ti, V, Nb, Ta, Mo or W, the gap in r²SCAN is typically 0 to 15% below the measured edge of absorption, by our tests."], "structure": {"cell": {"a": 9.087, "c": 12.668}, "sites": [["Na", "2a", 0, 0, 0.25], ["Na", "2b", 0, 0, 0], ["Ta", "4f", "1/3", "2/3", 0.0247], ["P", "12i", 0.0211, 0.3593, 0.6346], ["O", "6h", 0.442, 0.3805, 0.25], ["O", "12i", 0.0423, 0.2098, 0.6266], ["O", "12i", 0.1428, 0.5111, 0.5657], ["O", "12i", 0.1623, 0.6785, 0.1122]], "relaxed_in": "r²SCAN", "starting_structure": "a calculated one from the Materials Project"}, "values": {"sites": {"Na1": {"Vzz_1e21_V_per_m2": -0.67, "asymmetry": 0.0, "Vzz_axis": "along c", "isotope": "23Na", "quadrupole_coupling_size_MHz": 1.69, "highest_NQR_line_MHz": 0.846}, "Na2": {"Vzz_1e21_V_per_m2": -0.55, "asymmetry": 0.0, "Vzz_axis": "along c", "isotope": "23Na", "quadrupole_coupling_size_MHz": 1.38, "highest_NQR_line_MHz": 0.691}, "Ta": {"Vzz_1e21_V_per_m2": 5.4, "asymmetry": 0.0, "isotope": "181Ta", "quadrupole_coupling_size_MHz": 414, "highest_NQR_line_MHz": 88.6}, "P": {"Vzz_1e21_V_per_m2": -5.8, "asymmetry": 0.53}, "O1": {"Vzz_1e21_V_per_m2": 13.4, "asymmetry": 0.44, "isotope": "17O", "quadrupole_coupling_size_MHz": 8.28, "highest_NQR_line_MHz": 2.4}, "O2": {"Vzz_1e21_V_per_m2": 7.46, "asymmetry": 0.16, "isotope": "17O", "quadrupole_coupling_size_MHz": 4.62, "highest_NQR_line_MHz": 1.38}, "O3": {"Vzz_1e21_V_per_m2": 10.3, "asymmetry": 0.06, "isotope": "17O", "quadrupole_coupling_size_MHz": 6.38, "highest_NQR_line_MHz": 1.91}, "O4": {"Vzz_1e21_V_per_m2": 9.84, "asymmetry": 0.09, "isotope": "17O", "quadrupole_coupling_size_MHz": 6.09, "highest_NQR_line_MHz": 1.82}}}, "ground_state": {"method": "r²SCAN", "program": "dft", "energy_above_hull_meV_per_atom": 0, "magnetic_order": "none"}, "run_times": {"this_property": ["r²SCAN single point with electric field gradients (62 atoms, 48 k-points): 16 s on 16 vCPUs (AMD EPYC)."]}}